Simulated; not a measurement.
{"subject": "Segregation of B in place of Si to the coincidence interface of tetragonal WSi2(110) with N-terminated TiN(111)", "series": ["Guests in place of Si at the coincidence interface of tetragonal WSi2(110) with N-terminated TiN(111), in which the guest changes", "B in place of Si at the interfaces of WSi2 (C11b), in which the other material or the faces that meet changes"], "method": "Plane-wave PAW r²SCAN, at a cutoff of 510 eV, with no spin–orbit coupling, zero-point energy or entropy. The periodic cell has 141 sites and one guest for every 0.71 nm² of the interface, 9.0 Å from its images. Its size is fixed, and its second interface, whose atoms are held, is 14.3 Å away across the WSi2. The learned potential PET-MAD proposed forms at the interface from 72 starts. r²SCAN relaxed 7 of those forms, mostly the likeliest to be lowest. The perfect crystal, in a cell of 81 sites, was searched likewise. Throughout, the perfect crystal included, the guest replaces one Si atom. It may prefer another sort of site, which isn't compared here. A guest beside a vacancy wasn't tried, and a large one may lie lower there. Nor was it tried on the sites of the TiN or inside that, where it may lie lower. Relaxations ran to 0.015 eV/Å, looser than the program's default, on 6 k-points with a Gaussian smearing of 0.25 eV. Each energy is a single point on 35 k-points, at a smearing of 0.15 eV, with a search for lower electronic states, extrapolated to no smearing. In those the program solves a few k-points and interpolates to the rest, which isn't its default, and the search's trials take a coarser mesh. The other cells' meshes are about as dense. The other methods are such single points on r²SCAN's lowest structures, scaled to their own volume of WSi2: PBEsol (480 eV, lengths × 0.9988) and RPBE (480 eV, lengths × 1.011). Neighbours are an element's atoms up to 1.25 times as far as its nearest. A segregation energy is a form's energy less that of the guest's lowest form in the perfect crystal, so a negative one means that the interface binds it. The perfect crystal's lowest form was also relaxed in r²SCAN in a cell of 432 sites. That changes its lowest energy by -0.07 eV in r²SCAN, -0.06 eV in PBEsol and -0.05 eV in RPBE, and the segregation energies count from there. Whether the guest would dissolve or precipitate isn't tested.", "known_errors": "In our tests on 6 cases at interfaces, twice the area moved the lowest segregation energy by 0.04 eV on average (8% of the mean size, and at most 0.11 eV), and the change in the work of separation by 0.07 eV on average (8% of the mean size, and at most 0.18 eV). Harder searches on other potentials found a form over 0.05 eV lower, in the bulk or at the interface, in none of 20 random cases, and on the faces in 4 of 20. None of those tests had a compound wire or SiO2. In MoSi2 and WSi2 a defect's energy can converge slowly with the cell's size. So a weak binding's sign may differ at a lower coverage. ", "lab_check": "Too few measurements could be compared to pass or fail our segregation energies at interfaces. Against the only one, a loosely measured enthalpy at Al's interface with Al₂O₃, r²SCAN bound the guest too weakly, by 57% of the measured size.", "clean_interface": {"method": "r²SCAN", "surface_cells_of_wire_and_partner": [4, 9], "angle_between_their_shortest_lattice_vectors_deg": 0.2, "wire_strain_percent": 0, "partner_principal_strains_percent": [1.2, 0.4], "wire_thickness_A": 14.3, "partner_thickness_A": 9.5, "wire_atoms_in_a_full_layer": 12, "wire_atoms_added_at_the_interface": 6, "wires_outer_layers": [{"atoms": 6, "spacing_from_the_partners_first_layer_A": 1.13}, {"atoms": 12, "spacing_from_the_partners_first_layer_A": 3.4}], "pairs_across_the_interface": {"Si-N": {"shortest_A": 1.7, "within_2.18_A": {"pairs_per_nm2": 12.7, "mean_A": 1.81}}, "Si-Ti": {"shortest_A": 2.63, "within_3.25_A": {"pairs_per_nm2": 14.1, "mean_A": 2.88}}, "W-N": {"shortest_A": 2.03, "within_2.8_A": {"pairs_per_nm2": 8.5, "mean_A": 2.15}}, "W-Ti": {"shortest_A": 2.76, "within_3.86_A": {"pairs_per_nm2": 8.5, "mean_A": 2.94}}}, "work_of_separation_J_m2": 3.21, "parted_face": "The faces keep the interface's own arrangement or number of atoms, so they aren't both perfect.", "work_of_adhesion_against_a_perfect_face_J_m2": 2.51, "work_of_parting_one_layer_within_the_wire_J_m2": 4.5, "found_by": "learned potentials' searches over translations and the number of the wire's formula units, with the lowest forms relaxed in r²SCAN. The orientation and termination were chosen, and the interface was kept sharp."}, "in_the_perfect_crystal": [{"form": "in place of Si", "r²SCAN": {"site_without_the_guest": {"neighbours": "9 Si at a mean 2.88 Å and 5 W at a mean 2.61 Å", "Voronoi_volume_A3": 13.4}, "guest_to_neighbours_A": {"Si": [2.38, 2.63, 2.63, 2.63, 2.63], "W": [2.51, 2.51, 2.51, 2.51, 2.77]}, "guest_Voronoi_volume_A3": 12.7, "largest_move_of_the_host_A": 0.08, "guest_Bader_charge_e": -0.56}}], "at_the_interface": [{"form": "in place of Si, on the plane", "such_places_per_nm2": 1.41, "r²SCAN": {"site_without_the_guest": {"neighbours": "1 N at a mean 1.70 Å", "Voronoi_volume_A3": 16.1}, "guest_off_that_site_A": 0.84, "guest_to_neighbours_A": {"N": [1.35]}, "guest_Voronoi_volume_A3": 16.5, "largest_move_of_the_host_A": 0.16, "guest_Bader_charge_e": 0.86, "segregation_energy_eV": -1.49}}, {"form": "in place of Si, on the plane", "such_places_per_nm2": 1.41, "r²SCAN": {"site_without_the_guest": {"neighbours": "2 N at a mean 1.77 Å", "Voronoi_volume_A3": 13.5}, "guest_off_that_site_A": 0.87, "guest_to_neighbours_A": {"N": [1.38]}, "guest_Voronoi_volume_A3": 13.8, "largest_move_of_the_host_A": 0.25, "guest_Bader_charge_e": 0.75, "segregation_energy_eV": -1.08}}, {"form": "in place of Si, on the plane", "such_places_per_nm2": 1.41, "r²SCAN": {"site_without_the_guest": {"neighbours": "3 N at a mean 1.84 Å", "Voronoi_volume_A3": 12.4}, "guest_off_that_site_A": 1.04, "guest_to_neighbours_A": {"N": [1.38]}, "guest_Voronoi_volume_A3": 13.7, "largest_move_of_the_host_A": 0.52, "guest_Bader_charge_e": 0.77, "segregation_energy_eV": -0.7}}, {"form": "in place of Si, 2.0 Å from the plane", "such_places_per_nm2": 1.41, "r²SCAN": {"site_without_the_guest": {"neighbours": "5 W at a mean 2.60 Å and 4 Si at a mean 2.65 Å", "Voronoi_volume_A3": 15.0}, "guest_to_neighbours_A": {"Si": [2.34, 2.54, 2.63, 2.81], "W": [2.35, 2.42, 2.48, 2.56, 2.79]}, "guest_Voronoi_volume_A3": 13.5, "largest_move_of_the_host_A": 0.18, "guest_Bader_charge_e": -0.69, "segregation_energy_eV": -0.04}}, {"form": "in place of Si, 1.5 Å from the plane", "such_places_per_nm2": 1.41, "r²SCAN": {"site_without_the_guest": {"neighbours": "5 Si at a mean 2.79 Å, 6 W at a mean 2.65 Å and 1 N at a mean 3.37 Å", "Voronoi_volume_A3": 14.6}, "guest_off_that_site_A": 0.7, "guest_to_neighbours_A": {"Si": [2.13], "W": [2.27, 2.35, 2.4, 2.43], "N": [2.93]}, "guest_Voronoi_volume_A3": 14.6, "largest_move_of_the_host_A": 0.16, "guest_Bader_charge_e": -0.78, "segregation_energy_eV": 0.07}}, {"form": "in place of Si, 2.0 Å from the plane (the roomiest site)", "such_places_per_nm2": 1.41, "r²SCAN": {"site_without_the_guest": {"neighbours": "4 Si at a mean 2.58 Å and 4 W at a mean 2.62 Å", "Voronoi_volume_A3": 16.8}, "guest_off_that_site_A": 0.31, "guest_to_neighbours_A": {"Si": [2.31, 2.43, 2.46, 2.47], "W": [2.35, 2.47, 2.67, 2.68]}, "guest_Voronoi_volume_A3": 14.8, "largest_move_of_the_host_A": 0.19, "guest_Bader_charge_e": -0.54, "segregation_energy_eV": 0.23}}, {"form": "in place of Si, 0.3 Å from the plane, towards the TiN (the tightest site)", "such_places_per_nm2": 1.41, "r²SCAN": {"site_without_the_guest": {"neighbours": "3 N at a mean 1.84 Å and 3 W at a mean 2.76 Å", "Voronoi_volume_A3": 11.8}, "guest_off_that_site_A": 0.49, "guest_to_neighbours_A": {"N": [1.52, 1.56]}, "guest_Voronoi_volume_A3": 10.9, "largest_move_of_the_host_A": 0.22, "guest_Bader_charge_e": 1.31, "segregation_energy_eV": 0.32}}], "lowest_form": {"segregation_energy_eV": {"r²SCAN": -1.49, "PBEsol": -1.26, "RPBE": -1.42}, "agreement": "The methods agree on the sign. In r²SCAN, PBEsol and RPBE the interface binds the guest. They span 0.23 eV, or 15% of the largest."}, "cohesion": {"method": "The cell is parted between its two materials by 13 Å of vacuum, with a dipole correction, and relaxed. The change in the work of separation is the guest's energy on the faces less that in its lowest form at the interface (Rice and Wang's measure), so a positive one strengthens it and a negative one embrittles it. This is ideal brittle parting, with no plasticity, and it matters only as far as the guest gathers there. r²SCAN relaxed 6 of the potential's forms on the faces. The two materials stay joined at the cell's second interface.", "lab_check": "This sort missed its lab check, of the sign of a guest's effect on adhesion. With the guest in the lowest form that counted on either face, r²SCAN (in some cases r²SCAN+rVV10) had the right sign in 12 of 13 cases where it lowers a measured adhesion, and in 6 of 11 where it raises one (3 of 11 before we found values on oxides' faces unsound, and stopped counting them). With the guest kept on the wire's face those were 9 of 13 and 9 of 11. Most of the measurements are loose, and a bare face can be far more reactive than a real one.", "doubts": ["Some of these results are doubtful; see the notes after them."], "with_the_guest_on_the_face_of_the_wire": {"form": "in place of Si, 1.8 Å beneath the outermost plane of the face of WSi2, though open to the vacuum", "r²SCAN": {"site_without_the_guest": {"neighbours": "6 W at a mean 2.58 Å and 5 Si at a mean 2.76 Å", "Voronoi_volume_A3": 13.7}, "guest_off_that_site_A": 1.06, "guest_to_neighbours_A": {"Si": [2.02], "W": [2.15, 2.21, 2.33, 2.43]}, "largest_move_of_the_host_A": 0.13, "guest_Bader_charge_e": -1.1, "change_in_work_function_eV": 0.05, "segregation_energy_eV": -1.16}, "change_in_work_of_separation_eV_per_guest": {"r²SCAN": 0.33, "PBEsol": 0.34, "RPBE": 0.36}}, "with_the_guest_on_the_face_of_the_other_material": {"form": "0.4 Å beyond the outermost plane of the face of TiN, with one Si site left empty on the other face", "r²SCAN": {"site_without_the_guest": {"neighbours": "2 W at a mean 2.52 Å and 4 Si at a mean 2.66 Å"}, "guest_to_neighbours_A": {"N": [1.49, 1.5, 1.5]}, "largest_move_of_the_host_A": 0.29, "guest_Bader_charge_e": 2.18, "change_in_work_function_eV": -0.83}}, "notes_on_the_results": {"doubts": ["So its faces are metastable, and the value of a guest that disturbs them is unsure by up to about 0.8 eV."]}}, "structure": {"about": "The lowest form at the interface, relaxed in r²SCAN, in Å, from the guest outwards. The interface is normal to z.", "cell": [[9.029, 0.0, 0.0], [4.46, 7.851, 0.0], [0.211, 0.855, 23.809]], "atoms": "B 0.00 0.00 0.00; N -0.02 -0.12 1.35; W 0.04 0.14 -2.11; Ti -0.02 1.72 2.40; Ti 1.53 -1.06 2.39; Ti -1.59 -1.04 2.43; Si -2.13 -1.17 -1.96; Si 2.22 -1.11 -2.00; Si 0.10 -2.50 -1.99; Si -2.17 1.44 -2.01; N 1.55 2.57 1.43; Si 0.03 2.68 -1.98; N 3.09 -0.11 1.31; Si 2.31 1.44 -2.00; N -1.67 2.59 1.43; N -3.17 -0.03 1.30; N 1.61 -2.84 1.34; N -1.57 -2.88 1.35; W -3.16 -1.82 0.23; W 3.27 -1.86 0.12; N 1.44 0.73 3.70; N -1.55 0.75 3.69; N -0.02 -1.86 3.68; Ti 2.90 1.58 2.61; Ti -3.01 1.57 2.56; Si 2.77 3.39 0.39; Ti -0.01 -3.57 2.58; Si -1.06 -0.54 -4.29; Si 4.41 0.74 0.38; Si 1.20 0.78 -4.30; W 1.22 -1.85 -4.28; W -2.13 -3.85 -2.00; Ti -0.03 -0.13 4.87; W -1.08 2.08 -4.30; W 2.35 -3.84 -2.05; W 4.55 0.13 -1.98; N 4.25 2.42 1.11; N -0.04 3.32 3.80; N 2.95 -1.84 3.78; N -2.99 -1.86 3.80; Ti -4.52 -1.03 2.65; Si -1.03 -3.16 -4.25; Ti -3.08 -3.59 2.60; Si -3.33 0.76 -4.25; Si -4.38 -2.62 -1.94; N -4.50 -2.81 1.46; Si 3.47 -0.54 -4.24; Si 1.18 3.38 -4.24; W -3.30 -1.85 -4.24; Si 4.57 2.71 -2.05; Ti 1.45 2.50 4.99; Ti 2.95 -0.13 4.95; Ti -1.59 2.50 4.99; N 2.96 3.36 3.78; Ti -3.06 -0.12 5.00; Ti 1.47 -2.74 4.97; W 3.45 2.07 -4.31; Ti -1.52 -2.74 4.99; N 4.47 0.76 3.79; N -0.06 1.60 6.17; N 1.44 -1.00 6.18; N -1.53 -1.00 6.19; W 0.08 0.11 -6.56; Si -2.18 -1.20 -6.55; Si 0.11 -2.50 -6.56; N 2.94 1.61 6.19; Si -2.19 1.42 -6.55; Si 2.33 -1.20 -6.55; Si 0.05 2.73 -6.55; Si 2.34 1.43 -6.56; N -3.07 1.61 6.23; Ti 4.47 2.48 5.01; N -0.02 -3.61 6.20; Ti -4.51 -2.76 5.01; Ti -5.94 -3.59 2.66; Si 6.57 3.63 0.30; Ti 1.44 0.72 7.42; Ti -1.59 0.76 7.41; Ti -0.03 -1.87 7.44; Si -5.55 -3.16 -4.28; N -4.55 -1.00 6.20; N 5.94 3.36 3.75; N -3.02 -3.61 6.24; W -2.15 -3.80 -6.54; Si 5.69 3.38 -4.29; W 2.36 -3.81 -6.56; W 4.59 0.11 -6.55; Ti 2.96 -1.88 7.39; Ti -0.10 3.35 7.48; Si -4.41 -2.50 -6.55; Ti -3.04 -1.86 7.56; Si 4.57 2.73 -6.56; N -0.04 -0.12 8.64; Ti 4.48 0.76 7.43; Ti 2.95 3.35 7.52; N 1.42 2.36 8.47; Si -1.02 -0.54 -8.85; Si 1.20 0.75 -8.84; N -1.53 2.50 8.50; N -3.04 -0.15 8.49; N -1.44 -2.70 8.53; N 2.94 -0.14 8.58; W 1.22 -1.85 -8.84; W -1.06 2.08 -8.82; N 1.48 -2.73 8.64; N -6.04 -3.61 6.20; Si -1.02 -3.16 -8.81; Si -3.33 0.76 -8.82; Si 3.47 -0.54 -8.83; Si 1.20 3.39 -8.82; W -3.29 -1.85 -8.82; W 3.45 2.08 -8.82; N 4.43 2.51 8.50; N -4.67 -2.69 8.47; Ti 5.94 3.33 7.43; W 1.47 -0.98 10.13; Si -0.79 0.29 10.29; Si 1.45 1.81 10.21; Si -0.91 -2.37 10.26; Si 3.66 0.29 10.25; Si -5.55 -3.16 -8.84; W -0.88 2.90 10.50; W -3.06 -0.91 10.54; Si 5.72 3.40 -8.85; W 0.09 0.10 -11.12; Si -3.07 1.63 10.65; Si -2.16 1.43 -11.07; Si 0.05 2.72 -11.04; Si -2.15 -1.20 -11.10; Si 2.35 1.40 -11.11; Si 0.13 -2.49 -11.18; W 3.75 2.89 10.53; Si 2.33 -1.21 -11.25; Si 1.40 4.23 10.70; Si -5.13 -2.38 10.20; W -2.13 -3.80 -11.05; W 4.59 0.11 -11.04; W 2.36 -3.81 -11.12; Si -4.42 -2.48 -11.11; Si 4.58 2.74 -11.10; Si 5.93 4.28 10.29"}, "run_times": ["relaxations with the learned potential PET-MAD, which propose the guest's sites, 3 runs (81 to 141 atoms): 51 to 329 s each on 16 vCPUs (AMD EPYC, Intel Xeon).", "r²SCAN relaxation, 22 runs (81 to 141 atoms): 38 to 3,112 s each on 8 vCPUs (AMD EPYC, Intel Xeon).", "r²SCAN single point, with a search for lower electronic states, in the DFT code, 4 runs (81 atoms): 194 to 464 s each on 8 vCPUs (AMD EPYC).", "PBEsol stresses of the perfect crystal, for its lattice, in the DFT code (3 atoms): 22 s on 16 vCPUs (AMD EPYC).", "PBEsol single point, with a search for lower electronic states, in the DFT code, 4 runs (81 atoms): 87 to 263 s each on 8 vCPUs (AMD EPYC, Intel Xeon).", "RPBE stresses of the perfect crystal, for its lattice, in the DFT code (3 atoms): 25 s on 16 vCPUs (AMD EPYC).", "RPBE single point, with a search for lower electronic states, in the DFT code, 4 runs (81 atoms): 93 to 252 s each on 8 vCPUs (AMD EPYC).", "r²SCAN single point, with a search for lower electronic states, in the DFT code, 8 runs (141 atoms): 419 to 1,800 s each on 16 vCPUs (AMD EPYC, Intel Xeon).", "PBEsol single point, with a search for lower electronic states, in the DFT code (141 atoms): 222 s on 16 vCPUs (AMD EPYC).", "PBEsol single point, with a search for lower electronic states, in the DFT code, 2 runs (141 atoms): 27 to 34 s each on one H200.", "RPBE single point, with a search for lower electronic states, in the DFT code (141 atoms): 478 s on 16 vCPUs (Intel Xeon).", "RPBE single point, with a search for lower electronic states, in the DFT code, 2 runs (141 atoms): 31 to 38 s each on one H200.", "r²SCAN single point, with a search for lower electronic states, in the DFT code (141 atoms): 55 s on one H200.", "r²SCAN single point, with a search for lower electronic states, in the DFT code, 4 runs (141 to 432 atoms): 43 to 74 s each on one H100.", "PBEsol single point, with a search for lower electronic states, in the DFT code, 4 runs (141 to 432 atoms): 23 to 39 s each on one H100.", "RPBE single point, with a search for lower electronic states, in the DFT code, 4 runs (141 to 432 atoms): 22 to 54 s each on one H100.", "r²SCAN relaxation (432 atoms): 13 s on one H100."]}